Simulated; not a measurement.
{"formula": "Ca8Pd2Bi", "space_group": "C2/m", "property": "Bader charges", "method": {"name": "r²SCAN, with Bader's analysis of the density", "program": "our DFT code", "known_error": "In our tests on over 100 crystals, our DFT code's and VASP's mean charges of an element differed by 0.01 e in the median, and by about 0.3 e at most, in perchlorates, where our DFT code's match a calculation with all the electrons."}, "notes": ["Sites are numbered by element in the order of the structure's list, and are given only where an element's atoms differ by 0.05 e or more.", "A Bader charge is not an oxidation state: in a salt it's usually smaller, and in an alloy it also counts how the atoms share the space.", "Our own script averages the atoms' charges, and gives any maximum of the density on a bond between two like atoms of a non-metal or metalloid to those atoms.", "Electrons between the atoms, as in an electride, count as an atom's unless the density has a maximum there.", "The values leave out spin–orbit coupling."], "structure": {"cell": {"a": 9.274, "b": 13.685, "c": 5.672, "beta": 103.72}, "sites": [["Ca", "4g", 0, 0.2436, 0], ["Ca", "4i", 0.3814, 0, 0.2001], ["Ca", "8j", 0.1993, 0.1346, 0.5855], ["Pd", "4h", 0, 0.3141, 0.5], ["Bi", "2a", 0, 0, 0]], "relaxed_in": "r²SCAN", "starting_structure": "a calculated one from the Alexandria database"}, "values": {"mean_charges_e": {"Ca": 1.15, "Pd": -3.39, "Bi": -2.4}, "charges_of_unlike_sites_e": {"Ca1": 1.18, "Ca2": 1.18, "Ca3": 1.12}, "mean_basin_volumes_Å3": {"Ca": 19.7, "Pd": 62.0, "Bi": 67.8}}, "ground_state": {"method": "r²SCAN", "program": "our DFT code", "energy_above_hull_meV_per_atom": 91, "magnetic_order": "none"}, "run_times": {"this_property": ["Our DFT code, r²SCAN single point with Bader charges (11 atoms, 288 k-points): 24 s on 16 vCPUs (AMD EPYC)."]}}